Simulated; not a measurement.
{"material": "amorphous SiO₂/largely crystalline HfO₂ with an oxide layer of 75% Tm and 25% Po", "family": "dipole layers between amorphous silica and largely crystalline hafnia", "design": {"dopant": "Po", "codopant": "Tm", "share": 75}, "added_cations_1e14_per_cm2": {"Po": 1.81, "Tm": 5.44}, "method": "Learned potentials made this structure. NEP89 quenched the two films, and PET-MAD relaxed them, and then, with every mass set to 25 u, melted the middle of the stack at 5000 K, held it at 3200 K for 4.5 ps, cooled it to 1400 K in 9 ps and then to 100 K, and relaxed it. r²SCAN in our DFT code at 500 eV (PAW, Γ point, dipole correction) then relaxed it for up to 12 steps, towards 0.12 eV/Å. Atoms tagged 0 stayed where the potentials put them, and those tagged 2 moved as one body. The undoped stacks' and crystalline oxides' values were calculated beforehand in our DFT code, with the same PAW files. A threshold shift is the vacuum step of a blank, which is the same stack with a layer of HfO₂, less this stack's. The learned potential is poor for open 4f shells, so it melted Lu in place of Tm, and only the DFT relaxation tells the two apart. There Tm is trivalent, with its 4f electrons held in the core, so their levels are left out of the gap.", "check_against_measurements": "This method missed its check: for six elements, differences between mean shifts were 0.32 V off, where 0.25 was allowed and predicting no change gives 0.44. That supports a large change's direction, and not its size. The other quantities are unchecked. No measured shift was compared for Po. No measured shift was compared for Tm.", "limits": "There is no silicon channel, gate metal or fixed charge, and the layer was put at the interface by hand. The potentials have no explicit long-range electrostatics. PET-MAD's energies favour large dipoles more than r²SCAN's do, so it probably exaggerates differences between layers. The slab's free faces can set its gap. The melt's height is fixed by an assumed volume for each oxide, which the added thickness mostly repeats.", "note": "This is one small glass. Its step scatters from glass to glass by 0.6 to 1.2 V, depending on the layer, so only the mean of many is a prediction. A state's shares are as our DFT code divides it among the atoms, and another division would give other shares.", "caution": "Some of these results are doubtful; see the notes after them.", "zero_of_the_shifts": "The blank only adds HfO₂ to HfO₂, which should shift nothing, yet its vacuum step lies 0.26 ± 0.05 V from that of the stack with no layer, for an unknown cause. So the zero of these shifts is unsure by about that much, and those from the blank were mostly more negative than the measured ones.", "threshold_shift_of_all_cells_V": {"mean": -0.529, "standard_error": 0.073, "cells": 125, "mean_from_the_stack_with_no_layer": -0.262}, "left_out_of_the_mean_because": "the gap was under 0.2 eV", "r2SCAN": {"vacuum_step_hafnia_less_silica_eV": 0.091, "slab_gap_eV": 0.007, "highest_filled_state_shares": {"Si": 0.0, "O": 0.95, "Hf": 0.04, "Tm": 0.0, "Po": 0.0}, "lowest_empty_state_shares": {"Si": 0.02, "O": 0.41, "Hf": 0.0, "Tm": 0.0, "Po": 0.57}, "threshold_shift_V": -2.003, "largest_force_left_eV_per_angstrom": 0.082, "dopants": {"Po": {"effective_coordination_number": 2.94, "oxygen_bond_angstrom": 2.056, "share_of_its_oxygens_on_Si": 0.43, "share_of_its_oxygens_on_Hf": 0.29}, "Tm": {"effective_coordination_number": 5.85, "oxygen_bond_angstrom": 2.233, "share_of_its_oxygens_on_Si": 0.53, "share_of_its_oxygens_on_Hf": 0.53}}, "Si_O_Si_bridges": 39, "oxygens_on_one_Si": 18, "O_O_bonds": 0}, "structure_from_the_learned_potentials": {"cell_angstrom": [10.5, 10.5, 29.0], "elements": "Si Si O O O O Si Si O Si Si Si O O Si O O O O O Si Si Si O Si Si O O Si Si O Si O O O O O Si Si O O O O O O O O O O O Si O Si O O O Si O O O Si O O O O O O O O Si Si O O O O O O O O Hf Hf O Hf Hf O O Hf O O Hf Hf O O O Hf O O O O O O O Hf O O Hf Hf Hf Hf O O Hf Hf O O O Hf Hf O O O O O O Hf O O Hf Hf O O O O Hf O O Hf O O O Hf O Hf O O O O Tm Tm Tm Tm O O O Tm O Po O Po O O O O O Tm", "tags": "010100010111011111010101011000001110111100011011101101011010000110011010122222112222222112211212121211111112222112212221112122121212211111221111111111111111111111111", "positions_angstrom": [[0.085, 1.847, 6.18], [1.056, 8.225, 9.287], [5.733, 1.923, 8.843], [0.596, 0.928, 10.937], [9.48, 2.924, 5.549], [9.494, 8.159, 6.12], [8.336, 3.964, 6.176], [10.353, 5.413, 14.336], [6.788, 7.422, 5.89], [3.372, 3.752, 11.36], [6.835, 1.018, 9.64], [5.703, 7.601, 16.331], [6.843, 3.628, 5.601], [2.927, 7.408, 13.639], [6.047, 8.715, 10.375], [7.845, 2.371, 15.828], [8.448, 0.784, 13.245], [2.582, 10.383, 12.567], [8.656, 5.58, 6.071], [8.779, 5.078, 14.265], [0.212, 9.227, 6.471], [0.429, 2.532, 11.157], [4.4, 2.756, 8.448], [6.215, 5.156, 11.957], [8.275, 7.118, 6.552], [8.63, 7.122, 9.696], [1.524, 9.034, 10.58], [4.267, 8.167, 5.109], [3.259, 9.254, 5.859], [3.869, 7.798, 8.227], [1.657, 8.867, 5.748], [5.261, 3.991, 5.862], [4.56, 3.125, 12.282], [8.518, 5.556, 10.137], [5.538, 4.57, 14.441], [4.216, 2.88, 5.237], [5.41, 9.012, 11.792], [6.943, 1.26, 12.807], [9.591, 10.258, 13.935], [3.927, 3.591, 9.779], [1.594, 2.156, 5.631], [10.28, 0.24, 5.984], [2.362, 7.375, 8.655], [4.925, 7.917, 9.45], [4.371, 6.66, 16.411], [8.092, 7.309, 8.172], [8.29, 1.541, 9.149], [1.964, 3.044, 11.271], [6.689, 1.191, 11.235], [3.715, 9.208, 7.429], [5.78, 3.974, 13.022], [7.514, 7.938, 10.546], [5.203, 6.975, 5.788], [8.744, 9.213, 14.785], [8.313, 3.641, 7.756], [0.02, 9.642, 12.763], [1.24, 10.156, 11.758], [0.012, 2.103, 7.782], [10.229, 7.384, 9.739], [4.516, 6.73, 7.228], [3.172, 1.799, 5.908], [5.078, 5.465, 5.162], [3.427, 1.845, 7.519], [3.171, 5.244, 11.995], [10.138, 3.281, 9.908], [3.462, 0.288, 5.352], [4.916, 3.97, 7.474], [7.046, 2.878, 13.101], [6.491, 9.974, 9.388], [9.313, 2.744, 8.65], [2.436, 5.884, 13.33], [0.502, 9.185, 8.09], [1.998, 5.984, 17.379], [4.328, 4.248, 22.078], [1.852, 2.492, 23.836], [4.661, 5.997, 23.89], [9.911, 2.49, 23.891], [1.852, 5.995, 23.837], [3.057, 7.921, 18.359], [1.762, 4.16, 16.427], [3.218, 9.494, 22.363], [7.101, 9.496, 23.835], [5.806, 7.743, 23.465], [0.554, 4.24, 23.466], [4.328, 0.745, 22.079], [1.8, 7.745, 21.878], [0.553, 7.741, 23.465], [2.858, 0.431, 18.155], [5.253, 2.305, 16.211], [0.557, 0.741, 23.466], [8.469, 9.493, 22.363], [10.114, 2.906, 12.433], [5.534, 0.517, 18.105], [9.581, 0.742, 22.078], [1.462, 0.397, 16.334], [7.051, 7.741, 21.878], [0.435, 6.066, 19.825], [1.852, 9.493, 23.836], [0.367, 2.558, 20.071], [7.102, 5.996, 23.838], [10.449, 0.803, 14.89], [2.993, 9.584, 20.326], [6.777, 4.397, 19.652], [5.628, 6.202, 19.611], [5.76, 2.533, 19.768], [1.605, 7.621, 19.817], [1.42, 4.323, 19.713], [3.217, 5.997, 22.364], [5.803, 0.744, 23.466], [4.66, 9.494, 23.89], [7.098, 2.493, 23.835], [4.286, 9.487, 18.744], [9.555, 9.69, 18.498], [9.911, 5.991, 23.888], [1.801, 4.244, 21.88], [0.518, 9.386, 19.81], [8.468, 2.491, 22.364], [8.468, 5.992, 22.363], [4.658, 2.497, 23.891], [8.279, 9.547, 20.231], [8.002, 4.024, 18.104], [8.235, 2.477, 20.253], [9.578, 4.24, 22.079], [0.218, 9.056, 16.924], [3.218, 2.496, 22.363], [7.05, 0.743, 21.879], [0.805, 5.724, 13.04], [5.803, 4.245, 23.467], [9.406, 2.583, 18.58], [7.048, 4.245, 21.88], [8.055, 6.009, 20.261], [1.801, 0.746, 21.878], [9.579, 7.743, 22.076], [7.045, 7.735, 19.675], [8.213, 0.793, 18.221], [2.962, 5.954, 20.201], [6.83, 0.782, 19.785], [2.669, 9.591, 15.526], [4.329, 7.746, 22.077], [9.911, 9.491, 23.89], [1.636, 0.83, 19.793], [5.749, 9.464, 20.121], [3.961, 5.882, 18.311], [2.29, 2.233, 16.315], [2.942, 4.053, 18.312], [2.956, 2.329, 20.201], [8.455, 8.038, 18.134], [4.136, 9.292, 13.481], [4.246, 2.373, 18.195], [8.971, 7.628, 16.076], [2.274, 7.469, 15.872], [0.182, 6.641, 15.364], [2.608, 5.191, 14.809], [0.326, 3.886, 17.914], [9.2, 2.834, 14.212], [0.266, 0.951, 18.097], [6.494, 0.778, 15.992], [5.476, 8.817, 15.301], [6.644, 4.756, 10.015], [7.007, 6.633, 16.15], [0.303, 3.976, 15.06], [5.401, 4.409, 17.911], [5.775, 8.22, 17.883], [5.86, 0.612, 13.824], [6.671, 4.333, 16.182]]}, "structure_after_r2SCAN": {"cell_angstrom": [10.5, 10.5, 29.0], "elements": "Si Si O O O O Si Si O Si Si Si O O Si O O O O O Si Si Si O Si Si O O Si Si O Si O O O O O Si Si O O O O O O O O O O O Si O Si O O O Si O O O Si O O O O O O O O Si Si O O O O O O O O Hf Hf O Hf Hf O O Hf O O Hf Hf O O O Hf O O O O O O O Hf O O Hf Hf Hf Hf O O Hf Hf O O O Hf Hf O O O O O O Hf O O Hf Hf O O O O Hf O O Hf O O O Hf O Hf O O O O Tm Tm Tm Tm O O O Tm O Po O Po O O O O O Tm", "tags": "010100010111011111010101011000001110111100011011101101011010000110011010122222112222222112211212121211111112222112212221112122121212211111221111111111111111111111111", "positions_angstrom": [[0.085, 1.847, 6.18], [1.057, 8.224, 9.28], [5.733, 1.923, 8.843], [0.662, 0.992, 10.698], [9.48, 2.924, 5.549], [9.494, 8.159, 6.12], [8.336, 3.964, 6.176], [10.322, 5.526, 14.069], [6.788, 7.422, 5.89], [3.332, 3.849, 11.303], [6.838, 1.021, 9.622], [5.591, 7.663, 16.145], [6.843, 3.628, 5.601], [2.838, 7.56, 13.496], [6.065, 8.738, 10.348], [7.921, 2.498, 15.824], [8.328, 0.866, 13.21], [2.545, 10.542, 12.448], [8.656, 5.58, 6.071], [8.744, 5.227, 13.983], [0.212, 9.227, 6.471], [0.436, 2.564, 11.049], [4.4, 2.756, 8.448], [6.204, 5.107, 11.756], [8.275, 7.118, 6.552], [8.641, 7.132, 9.69], [1.523, 9.052, 10.552], [4.267, 8.167, 5.109], [3.259, 9.254, 5.859], [3.869, 7.798, 8.227], [1.657, 8.867, 5.748], [5.261, 3.991, 5.862], [4.477, 3.189, 12.248], [8.412, 5.552, 10.069], [5.489, 4.784, 14.272], [4.216, 2.88, 5.237], [5.402, 9.1, 11.725], [6.827, 1.317, 12.765], [9.532, 10.362, 13.808], [3.939, 3.643, 9.744], [1.594, 2.156, 5.631], [10.28, 0.24, 5.984], [2.362, 7.375, 8.655], [4.973, 7.877, 9.427], [4.229, 6.768, 16.205], [8.092, 7.309, 8.172], [8.296, 1.552, 9.163], [1.925, 3.162, 11.218], [6.622, 1.269, 11.188], [3.715, 9.208, 7.429], [5.704, 4.036, 12.935], [7.516, 7.932, 10.544], [5.203, 6.975, 5.788], [8.721, 9.264, 14.627], [8.313, 3.641, 7.756], [-0.052, 9.808, 12.593], [1.222, 10.257, 11.634], [0.012, 2.103, 7.782], [10.235, 7.36, 9.735], [4.516, 6.73, 7.228], [3.172, 1.799, 5.908], [5.078, 5.465, 5.162], [3.427, 1.845, 7.519], [3.197, 5.38, 11.845], [10.135, 3.378, 9.852], [3.462, 0.288, 5.352], [4.916, 3.97, 7.474], [6.949, 2.944, 13.079], [6.535, 9.973, 9.347], [9.313, 2.744, 8.65], [2.41, 6.031, 13.161], [0.502, 9.185, 8.09], [1.853, 6.096, 17.197], [4.193, 4.365, 21.831], [1.716, 2.609, 23.589], [4.525, 6.114, 23.643], [9.775, 2.607, 23.644], [1.716, 6.112, 23.59], [2.913, 8.051, 18.101], [1.698, 4.29, 16.193], [3.082, 9.611, 22.116], [6.965, 9.613, 23.588], [5.67, 7.86, 23.218], [0.418, 4.357, 23.219], [4.192, 0.862, 21.832], [1.665, 7.862, 21.63], [0.418, 7.858, 23.218], [2.74, 0.557, 17.946], [5.322, 2.467, 16.039], [0.421, 0.858, 23.219], [8.333, 9.61, 22.116], [10.071, 2.789, 12.32], [5.43, 0.583, 17.817], [9.445, 0.859, 21.831], [1.426, 0.544, 16.151], [6.915, 7.858, 21.631], [0.291, 6.173, 19.594], [1.716, 9.61, 23.589], [0.21, 2.672, 19.796], [6.967, 6.113, 23.59], [10.38, 0.899, 14.762], [2.855, 9.685, 20.075], [6.639, 4.476, 19.447], [5.502, 6.295, 19.493], [5.624, 2.608, 19.506], [1.458, 7.749, 19.57], [1.303, 4.428, 19.465], [3.081, 6.114, 22.116], [5.668, 0.86, 23.218], [4.524, 9.61, 23.643], [6.963, 2.61, 23.588], [4.144, 9.591, 18.511], [9.458, 9.78, 18.237], [9.776, 6.108, 23.641], [1.665, 4.361, 21.633], [0.375, 9.512, 19.589], [8.332, 2.608, 22.117], [8.332, 6.109, 22.116], [4.522, 2.614, 23.644], [8.151, 9.664, 19.965], [7.906, 4.192, 17.917], [8.105, 2.571, 19.979], [9.443, 4.356, 21.832], [0.219, 9.07, 16.742], [3.082, 2.613, 22.116], [6.915, 0.86, 21.632], [0.799, 5.824, 12.79], [5.667, 4.362, 23.22], [9.266, 2.693, 18.285], [6.912, 4.362, 21.633], [7.939, 6.132, 19.997], [1.665, 0.863, 21.631], [9.443, 7.86, 21.829], [6.91, 7.873, 19.439], [8.066, 0.869, 17.95], [2.81, 6.099, 19.954], [6.704, 0.875, 19.554], [2.668, 9.758, 15.359], [4.194, 7.862, 21.83], [9.775, 9.608, 23.643], [1.486, 0.957, 19.568], [5.606, 9.585, 19.89], [3.87, 6.015, 18.121], [2.281, 2.364, 16.122], [2.852, 4.192, 18.087], [2.798, 2.463, 19.944], [8.326, 8.155, 17.881], [4.092, 9.449, 13.436], [4.107, 2.481, 17.918], [8.877, 7.622, 15.856], [2.108, 7.661, 15.749], [0.149, 6.744, 15.103], [2.568, 5.274, 14.598], [0.228, 3.975, 17.647], [9.119, 2.951, 14.08], [0.137, 1.05, 17.832], [6.531, 0.906, 15.927], [5.451, 8.912, 15.163], [6.532, 4.908, 9.83], [6.888, 6.692, 15.976], [0.253, 4.1, 14.818], [5.303, 4.549, 17.734], [5.624, 8.243, 17.718], [5.726, 0.7, 13.743], [6.596, 4.42, 16.046]]}, "notes_on_the_results": {"known_limit": "Where our DFT code holds a lanthanide's 4f shell in the core, it uses pslibrary's PAW files with an added f projector. That projector was set by agreement with VASP, so a repeat in VASP isn't wholly independent. "}, "run_times": ["melt and quench of 2 cells with the learned potential PET-MAD, 64 runs (165 atoms): 2,279 to 7,648 s each on 4 vCPUs (AMD EPYC, Intel Xeon).", "r²SCAN relaxation in our DFT code, 127 runs (165 atoms): 363 to 1,879 s each on 16 vCPUs (AMD EPYC, Intel Xeon).", "HSE06 single point in our DFT code, 4 runs (165 atoms): 775 to 1,304 s each on 16 vCPUs (AMD EPYC, Intel Xeon)."]}